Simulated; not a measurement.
{"formula": "Si2ON2", "space_group": "Cmc2_1", "property": "point defect", "of": {"defect": "Mo on Si's site"}, "method": {"name": "DD-RSH-CAM supercell at one k-point, with the atoms relaxed from where r²SCAN left them after a search in PBEsol, and corrected for its size, with r²SCAN's changes of energy in a larger supercell of 160 atoms", "program": "VASP 6.6.1, with our DFT code for the band gap and the permittivities, and pydefect 0.10.1 for the correction", "known_error": "Only four levels of V to Ni in semiconductors were checked, which were 0.5 eV from measured ones on average and up to 1.2; those tests had no larger supercell, no relaxation in the hybrid and no 4d or 5d guest. This method failed a later check on impurities of many sorts, though it would have passed without the cases in Ge. It missed 6 of 24 measured levels, and we allowed at most a fifth. With each missed one put at a band edge, it was off by 19% of the gap on average, and a guess of mid-gap by 28%. That leaves out 82 more, which it hadn't settled or hadn't been run for. Of the 17 in hosts other than Ge it missed 3, and was off by 14%, against that guess's 25%."}, "notes": ["Charges from +2 to −4 were calculated, in a supercell of 80 atoms whose images lie 10.5 Å apart. There, at one mean-value k-point, away from Γ, VASP relaxed 48 defect structures with PBEsol, and then, with r²SCAN, the best at each charge that the defect held. A relaxation stops, often at its first step in the second functional, once it is predicted to gain under 4 meV more in the first or 8 meV in the second, and that gain is counted. One that runs out of steps may have up to 50 meV left. The size correction (after Kumagai and Oba) uses a static permittivity of 5.3 to 6.4 by axis.", "Where Mo has a partly filled d or f shell, its levels are less sure, since its starting structures and spins come from semilocal functionals, and a hybrid too can misplace such a shell.", "Each charge's spin was chosen at a k-point that splits degenerate levels, and in PBEsol unless another came close there, so a higher one may be the true one. Only the nearest neighbours are listed, so longer bonds may be left out.", "The remaining notes are on the crystal's structure and ground state.", "The gap in r²SCAN is typically 20 to 30% too narrow, by our tests."], "caution": "Some of these results are doubtful; see the notes after them.", "values": {"host_band_gap_eV": 8.13, "stable_charges": [2, 1, 0, -1, -2, -3], "transition_levels": [{"charges": "+2/+1", "above_valence_band_eV": 1.57, "below_conduction_band_eV": 6.56}, {"charges": "+1/0", "above_valence_band_eV": 2.99, "below_conduction_band_eV": 5.14}, {"charges": "0/-1", "above_valence_band_eV": 5.9, "below_conduction_band_eV": 2.23}, {"charges": "-1/-2", "above_valence_band_eV": 6.99, "below_conduction_band_eV": 1.14}, {"charges": "-2/-3", "above_valence_band_eV": 7.17, "below_conduction_band_eV": 0.97}], "capture_of_a_carrier": {"charge_before": 1, "captures": "electron", "zero_phonon_line_eV": 5.14, "relaxation_energy_eV": 1.01, "mean_phonon_energy_meV": 115, "huang_rhys_factor": 8.8, "classical_barrier_to_nonradiative_capture_eV": 4.24, "emission_peak_if_radiative_eV": 4.13, "emission_width_at_300_K_eV": 0.81}}, "structure": {"cell": {"a": 8.885, "b": 5.501, "c": 4.856}, "sites": [["Si", "8b", 0.1768, 0.1506, 0], ["O", "4a", 0, 0.2108, 0.0513], ["N", "8b", 0.2183, 0.1241, 0.6552]], "relaxed_in": "r²SCAN", "starting_structure": "a measured one from the Crystallography Open Database"}, "ground_state": {"method": "r²SCAN", "program": "our DFT code", "energy_above_hull_meV_per_atom": 0, "magnetic_order": "none"}, "notes_on_the_results": {"notes": ["VASP then relaxed the perfect cell and seven of the defect's structures in DD-RSH-CAM, on the same lattice. The perfect cell's atoms moved by up to 0.10 Å, which gained 0.27 eV, and the defect's structures were given the same moves beforehand. The valence-band top is the perfect cell's highest level, moved by r²SCAN's step from its k-point to the true top. The gap of 8.13 eV is DD-RSH-CAM's by our DFT code on r²SCAN's structure, less the 0.11 eV by which relaxing narrowed it at the cell's k-point. DD-RSH-CAM's share of exact exchange falls from 100% at short range to 31% at long range, which is the inverse of the crystal's electronic permittivity, and is half way between at 0.3 Å.", "With r²SCAN, VASP also relaxed the states that are stable or nearly so in a larger supercell, of 160 atoms whose images lie 13.2 Å apart, and corrected them likewise. That changed their energies by −0.06 eV at +2, −0.04 eV at +1, −0.04 eV at 0, −0.02 eV at −1, −0.09 eV at −2 and −0.20 eV at −3. DD-RSH-CAM wasn't run in that cell, and its energies at those charges are given the same changes. A still larger cell might move a level by up to as much again, either way.", "As the Fermi level rises through the gap, the defect's charge goes from +2 to +1, then 0, then −1, then −2, then −3. (+2/+1) lies 1.57 eV above the valence-band top and 6.56 eV below the conduction-band bottom. (+1/0) lies 2.99 eV above the valence-band top and 5.14 eV below the conduction-band bottom. (0/−1) lies 5.90 eV above the valence-band top and 2.23 eV below the conduction-band bottom. (−1/−2) lies 6.99 eV above the valence-band top and 1.14 eV below the conduction-band bottom. (−2/−3) lies 7.17 eV above the valence-band top and 0.97 eV below the conduction-band bottom.", "Counting from the valence-band top, the study from r²SCAN's energies, in HSE06's gap of 6.6 eV, has (+2/+1) at 1.15 eV; (+1/0) at 2.53 eV; (0/−2) at 5.17 eV; (−2/−3) at 5.79 eV. That puts (+2/+1) 5.46 eV, (+1/0) 4.08 eV, (0/−2) 1.43 eV and (−2/−3) 0.82 eV below HSE06's conduction-band bottom.", "At a charge of +2, it has 1 O at 1.77 Å and 3 N at 1.80 Å, where Si had 1 O at 1.61 Å and 3 N at 1.72 Å. At a charge of +1, with one unpaired electron and 88% of the atoms' spin on one Mo, it has 1 O at 1.80 Å and 3 N at 1.87 Å, where Si had 1 O at 1.61 Å and 3 N at 1.72 Å. At a charge of 0, with two unpaired electrons and 93% of the atoms' spin on one Mo, it has 1 O at 1.83 Å and 3 N at 1.92 to 1.97 Å, where Si had 1 O at 1.61 Å and 3 N at 1.72 Å. At a charge of −1, with one unpaired electron and 94% of the atoms' spin on one Mo, it has 1 O at 1.86 Å and 3 N at 1.99 to 2.03 Å, where Si had 1 O at 1.61 Å and 3 N at 1.72 Å, and lies 0.3 Å off the site. At a charge of −2, with two unpaired electrons and 88% of the atoms' spin on one Mo, it has 1 O at 1.95 Å and 3 N at 2.01 to 2.13 Å, where Si had 1 O at 1.61 Å and 3 N at 1.72 Å, and lies 0.5 Å off the site, and one O atom has moved 1.3 Å away from the defect's site.", "The defect's own relaxation in DD-RSH-CAM gained 0.04 eV at +2, 0.05 eV at +1, 0.04 eV at 0, 1.08 eV at −1, 0.10 eV at −2, 0.08 eV at −3 and 0.13 eV at −4.", "At a charge of +1 the defect can capture an electron from the conduction-band bottom, which frees 5.14 eV. The atoms then move, by 1.8 amu^½ Å in mass-weighted distance, and give 1.01 eV to phonons, so the emission peaks at 4.13 eV. Of that relaxation, 0.30 eV is the correction for the cell's size, mostly for the ions' polarisation beyond it. The motion and its forces are only those within the cell. By the forces that set off that motion, the phonons' mean energy is 115 meV, and so the Huang–Rhys factor is 8.8. That makes the band 0.80 eV wide at half its height in the cold, and 0.81 eV at 300 K. The two states' parabolas cross 4.2 eV up, which is the classical barrier to capture without light. Any error in DD-RSH-CAM's gap passes into these energies. Stiff modes rule the phonons' mean energy, so the Huang–Rhys factor is a lower bound. This isn't the light of a transition within Mo's own d or f shells, which wasn't calculated. This hybrid's light wasn't checked against measurement.", "The charge −2 is stable by only 0.09 eV, which is within this method's error, so it may not be stable at all. In our tests on nine oxides of Zn, Cd or main-group metals, DD-RSH-CAM's gap was always wider than the measured one, by 0.7 eV on average. So this gap may be too wide, and levels may lie nearer one edge or both than is given.", "The functionals r²SCAN, HSE06 and DD-RSH-CAM agree that this defect can turn positive (a donor level) or negative (an acceptor level), but not on its charges: in r²SCAN it is stable at a charge of +2, +1, 0, −2 and −3; in HSE06 and DD-RSH-CAM at +2, +1, 0, −1, −2 and −3. A level counts here however deep it is, and needn't dope the crystal. Further charges may be stable in r²SCAN. Of the levels that can be compared, (+2/+1) differs most: r²SCAN, HSE06 and DD-RSH-CAM put it 17%, 13% and 19% of the way up their gaps, and differ by 6% of the gap. These results aren't independent: each hybrid starts from r²SCAN's structures and spins and tries no other charge, and r²SCAN takes HSE06's band edges.", "Across a series of dopants on Si's site in this crystal, r²SCAN, HSE06 and DD-RSH-CAM mostly agree on the trend of the levels that all three give as values. Among 9 dopants, 36 pairs of those levels have the same charges and lie at least 5% of the gap apart in some functional, and all three put 34 of these pairs in the same order. That leaves out any level that one of them doesn't settle, on which they may agree less. On whether a dopant can turn positive, negative, both or neither anywhere in the gap, they agree for 6 of the 7 whose stable charges all three give."]}, "run_times": {"this_property": ["Our DFT code, r²SCAN DFPT permittivity and Born charges with their ground state (10 atoms, 72 k-points, further k-points of its own for the field's response): 9 s on 4 vCPUs (AMD EPYC).", "Our DFT code, RPA@r²SCAN dielectric matrix at one q-point with its ground state (10 atoms, 6 k-points, 1,065 empty bands, 150 eV screening cutoff): 17 s on 16 vCPUs (AMD EPYC).", "Our DFT code, DD-RSH-CAM single point (10 atoms, 60 k-points): 16 s on 16 vCPUs (AMD EPYC).", "Our DFT code, DD-RSH-CAM's screened stand-in single point with band energies (10 atoms, 60 k-points, bands at 2 k-points): 23 s on 16 vCPUs (AMD EPYC).", "Our DFT code, r²SCAN single point (10 atoms, 72 k-points): 4 s on 4 vCPUs (AMD EPYC).", "Our DFT code, HSE06 single point with band energies (10 atoms, 60 k-points, bands at 2 k-points): 28 s on 16 vCPUs (AMD EPYC).", "Our DFT code, r²SCAN single point with band energies (10 atoms, 180 k-points, bands at 4 k-points): 5 s on 4 vCPUs (AMD EPYC).", "Our DFT code, r²SCAN DFPT Γ-point phonons, permittivity and Born charges with their ground state (10 atoms, 72 k-points, further k-points of its own for the field's response): 14 s on 16 vCPUs (AMD EPYC).", "pydefect, finite-size charge corrections, 56 runs: 2 to 3 s each on 4 vCPUs (AMD EPYC), summing to 2.3 min.", "Its runs, timed or not, include those on the perfect crystal, and the semilocal search for the defect's structures."]}}